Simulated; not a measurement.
{"title": "Selective deposition: a molecule's loss from a full layer of EtOH [ethanol] on bare Pt(111), by heat", "notation": "A star marks what is bound to the surface. Where an atom or a bond is called the face's, it may be the layer's.", "scope": "Only a few sorts of loss were searched, and “the by-product” is whatever leaves the layer. The molecule's going back as it came isn't among them. No other isomer of what leaves was searched.", "series": [{"series": "Selective deposition: a molecule's loss from a layer of EtOH [ethanol] on each surface, by heat", "what_changes": "the surface"}, {"series": "Selective deposition: a molecule's loss from a layer of each inhibitor on bare Pt(111), by heat", "what_changes": "the inhibitor"}], "method": {"slab": "The slab was cut from the bulk crystal, with 4 atomic layers. The lowest 2 are held at the bulk's places. Its pattern was then repeated in a wider cell. It carries a layer of C₂H₅O from EtOH, held by C–Pt bonds (EtOH → C₂H₅O* + ½ H₂), with 7 in the cell, or 4.2 per nm². Learned potentials proposed that packing, and it's full by our own criterion. For each sort of loss up to three molecules were tried, from the half that the potential finds better held (or the nearest pairs, for a disulfide), and the easiest is given. A weaker one may go sooner, and the last ones later. For this record DFT relaxed all but the 50 held atoms of the slab's 156 (Pt₁₀₀C₁₄H₃₅O₇), in a periodic cell of 13.88 by 13.88 Å at 120° (1.67 nm²) that is 27.5 Å high.", "dft": "Plane-wave PAW DFT, with a cutoff of 570 eV (around which the plane waves fade out), a 2×2 mesh of k-points shifted from Γ by 0.5 and 0.5 of a step, Gaussian smearing of 0.2 eV and a dipole correction. Each gas is one molecule in a box, at the same cutoff. Structures were converged on r²SCAN+rVV10's own forces, to 0.03 eV/Å unless a doubt says otherwise, by our optimiser, in which a learned potential only chooses the next point. Each energy is then a single point with a search for lower electronic states, magnetic ones included. The values in optB88-vdW, rev-vdW-DF2 and RPBE are such single points on r²SCAN+rVV10's structures, and not those methods' own minima or saddles. RPBE has no dispersion term, so can put a state that dispersion binds, as it does a large adsorbed molecule, far too high.", "search_for_reactions": "The sorts of reaction were chosen by rule, from the molecule's groups and the face's sites. Each was searched with the potential PET-MAD (PET-MAD-S 1.6, learned from r²SCAN without spin), with D3(BJ) added, from many conformers at a few sites of each kind, by climbing from half-made bonds and by driving them. DFT followed the likeliest paths of the likeliest sorts, going by their tops and by how firmly their products are held. A product is its own path's, and a lower one may lie at another site. A saddle has a negative curvature in DFT, and was followed down on both sides. No barrier was searched for between the layer and a path's own start. A lower path, or another reaction altogether, may exist.", "warnings": "The optimiser's points go through the program's interface for dynamics, which can warn of a trajectory's energy whenever the search jumps to an unrelated structure. A real change of electronic state at a given structure shows against its single point, and is then listed as a doubt.", "states": "All of these are r²SCAN+rVV10's, unless a key names another method. An atom's number is its place in the cell, and a bonded neighbour is any atom within about 1.3 times the sum of the covalent radii, which at a saddle can be a mere contact. Energies count from the surface before the step, with any arriving gas far away. An imaginary wavenumber is from DFT's curvature along a direction that the optimiser's model gave, so its size is a lower limit. Where a molecule has no bound empty level, its LUMO is a state of its box. The dipole is the whole cell's, and is positive where its positive end is on top. Lists of vibrations hold the other atoms still, and so can give a smaller imaginary one. Positions are those of the molecule and the atoms that hold it, with the vacuum along +z."}, "known_errors": ["This method's transition states missed our check against measurements: r²SCAN+rVV10 put 18 of 19, mostly of small molecules on silicon and metals, lower against the gas than experiments do, and was off by 0.38 eV on average (76% of their mean size, or 3.7 decades in a rate at 250 °C), and rev-vdW-DF2 by 0.30 eV (59%). A second check judged r²SCAN+rVV10's mean errors by pass marks that we fixed beforehand. Its measurements are mostly of small molecules, and its desorptions mostly of weakly bound ones, near 200 K. The 55 free-energy barriers to desorption from metals were 22% off, mostly too high, which passes, but is no better than guessing one value for all (rev-vdW-DF2 was 30% off, mostly too low, and misses). Without Au and Ag r²SCAN+rVV10's error is 32%, which would miss. The 31 on bare oxides and graphite were 18% off, which passes (rev-vdW-DF2 was 29% off, and misses). The 20 prefactors of desorption were 1.5 decades off, mostly too high, which only just passes, but is no better than guessing one value for all. The 16 free-energy barriers to a first reaction on metals were 26% off, mostly too low, which misses (rev-vdW-DF2 was 26% off, mostly too low, and misses). The 14 free-energy barriers to a layer's decomposition on metals were 51% off, mostly too high, which misses, and is no better than guessing one value for all (rev-vdW-DF2 was 50% off, and misses). The worst was four times too high, in a perfect layer that left its fragments no free site, and 3 more layers gave no value. The 10 chances that a precursor reacts at a collision were 4.2 decades off, too high in 8, which misses, and is no better than guessing one value for all (rev-vdW-DF2 was 4.0 decades off, too high in 8, and misses). About half of those references are our estimates from the dose that saturates a face, whereas the calculation is for its best site. The 12 chances that H₂ or CH₄ reacts at a collision with a metal were 1.6 decades off, too high in 12, which passes (rev-vdW-DF2 was 1.0 decades off, too high in 10, and passes). The 43 full layers' densities were 27% off, which misses. On metals the outcome was right for 42 of 43 molecules that react on heating, and 18 of 27 that leave whole, which misses. Another 5 of its slowest cases hadn't ended. No rate was checked for a precursor of Mo, Ru or Hf, on a native oxide, or for any precursor on a layer.", "Outside the rates, energies are electronic ones, extrapolated to no smearing, with no zero-point, thermal or entropy terms and no spin–orbit coupling. They hold for this slab and coverage, and the slab's size wasn't varied for this case.", "The layer is one small, perfect patch, and its neighbours' rearranging adds noise to every energy. A molecule beside a gap, a step or an earlier loss may go much sooner. One that has made further bonds to the face or to its neighbours, which this layer leaves out, may go much later.", "These are calculated steps on ideal slabs, and no forecast of whether or where a film grows, even where the methods agree. A rule that we built on such steps called 22 of 50 published cases of selective deposition rightly (44%), where always saying “no selectivity” gets 25."], "doubts": ["Some of these results are doubtful; see the notes after them."], "reactions": [{"sort": "loss of a β hydrogen", "equation": "C₂H₅O* → C₂H₄O + H*", "reacting_bonds": {"where_the_path's_search_began": "with that hydrogen brought to a Pt atom bonded to nine Pt, for the second molecule that was tried", "bonds_to_break": ["C133–H138"], "pairs_that_the_search_drew_together": ["H138–Pt76"], "bonds_free_to_break_or_stay": ["C134–Pt86"]}, "outcome": "One saddle was found on the path.", "values": [{"quantity": "energy of the highest saddle, from the surface before it", "eV": {"r²SCAN+rVV10": 1.02, "optB88-vdW": 0.95, "rev-vdW-DF2": 0.94, "RPBE": 0.94}, "agreement": "The slab's 3 methods with dispersion agree on the sign, and span 0.08 eV, or 8% of r²SCAN+rVV10's value. RPBE, without dispersion, has the same sign as r²SCAN+rVV10."}, {"quantity": "reaction energy with all the products on the surface, from the surface before it", "eV": {"r²SCAN+rVV10": 0.16, "optB88-vdW": 0.31, "rev-vdW-DF2": 0.24, "RPBE": 0.52}, "agreement": "The slab's 3 methods with dispersion agree on the sign, and span 0.15 eV, or 94% of r²SCAN+rVV10's value. RPBE, without dispersion, has the same sign as r²SCAN+rVV10."}, {"quantity": "reaction energy with the by-product in the gas, from the surface before it", "eV": {"r²SCAN+rVV10": 1.5, "optB88-vdW": 1.42, "rev-vdW-DF2": 1.33, "RPBE": 0.38}, "agreement": "The slab's 3 methods with dispersion agree on the sign, and span 0.17 eV, or 11% of r²SCAN+rVV10's value. RPBE, without dispersion, has the same sign as r²SCAN+rVV10."}, {"quantity": "desorption energy of the by-product, which includes the surface's relaxation afterwards, with no barrier searched for", "eV": {"r²SCAN+rVV10": 1.33, "optB88-vdW": 1.11, "rev-vdW-DF2": 1.08, "RPBE": -0.14}, "agreement": "The slab's 3 methods with dispersion agree on the sign, and span 0.25 eV, or 19% of r²SCAN+rVV10's value. RPBE, without dispersion, has the opposite sign to r²SCAN+rVV10."}], "states": [{"state": "the path's start", "is": "a minimum", "energy_eV": 0.0, "lengths_Å": {"C133–H138": 1.09, "H138–Pt76": 2.92, "C134–Pt86": 2.09}}, {"state": "the saddle", "is": "a saddle", "energy_eV": 1.02, "lengths_Å": {"C133–H138": 1.57, "H138–Pt76": 1.65, "C134–Pt86": 2.8}, "imaginary_wavenumber_per_cm": 364, "bonded_neighbours_Å": {"Pt76": "H138 1.65, 9 Pt at 2.75 to 2.89", "Pt86": "9 Pt at 2.75 to 2.80", "C133": "H136 1.08, H137 1.08, C134 1.38", "C134": "H139 1.09, O135 1.33, C133 1.38", "H138": "Pt76 1.65"}, "bader_charges_e": {"Pt76": -0.09, "Pt86": -0.05, "C133": -0.04, "C134": 0.59, "H138": 0.1}, "work_function_eV": 4.48, "dipole_e_Å": 1.23}, {"state": "the path's end", "is": "a minimum", "energy_eV": 0.16, "lengths_Å": {"C133–H138": 2.89, "H138–Pt76": 1.55, "C134–Pt86": 2.59}, "bonded_neighbours_Å": {"Pt76": "H138 1.55, 9 Pt at 2.76 to 2.85", "Pt86": "C133 2.14, 9 Pt at 2.79 to 2.94", "C133": "H137 1.08, H136 1.09, C134 1.40, Pt86 2.14", "C134": "H139 1.09, O135 1.31, C133 1.40", "H138": "Pt76 1.55"}, "bader_charges_e": {"Pt76": -0.03, "Pt86": 0.05, "C133": -0.03, "C134": 0.68, "H138": -0.02}, "work_function_eV": 4.38, "dipole_e_Å": 1.33, "other_bonds_since_the_reactants": "Pt86–C133 formed"}, {"state": "the surface after the step", "is": "a minimum", "lengths_Å": {"H138–Pt76": 1.55}, "bonded_neighbours_Å": {"Pt76": "H138 1.55, 9 Pt at 2.77 to 2.87", "Pt86": "9 Pt at 2.75 to 2.79", "H138": "Pt76 1.55"}, "bader_charges_e": {"Pt76": -0.03, "Pt86": -0.06, "H138": -0.01}, "work_function_eV": 4.6, "dipole_e_Å": 1.12}, {"state": "the leaving gas", "is": "a molecule of C₂H₄O", "bonded_neighbours_Å": {"C133": "H136 1.08, H137 1.08, C134 1.33", "C134": "H139 1.08, C133 1.33, O135 1.36"}, "bader_charges_e": {"C133": -0.03, "C134": 0.52}, "homo_lumo_gap_eV": {"r²SCAN+rVV10": 5.68}}], "vibrations_at_its_top": {"method": "r²SCAN+rVV10, harmonic, with imaginary wavenumbers written as negative", "moving_atoms": "C2H5O", "zero_point_energy_less_the_reactants_eV": -0.18, "wavenumbers_per_cm": [3526, 3221, 3118, 3087, 1622, 1421, 1377, 1306, 1241, 1137, 1004, 939, 821, 714, 577, 515, 480, 456, 278, 124, 101, 75, 56, -364]}, "positions_Å": {"the saddle": "Pt76 -0.01 6.43 12.93; Pt86 -1.36 8.82 12.78; C133 -0.84 7.46 15.84; C134 -1.14 8.78 15.58; O135 -0.23 9.73 15.82; H136 -1.67 6.76 15.88; H137 0.05 7.23 16.41; H138 -0.30 6.88 14.49; H139 -2.12 9.10 15.22; H140 -0.47 10.55 15.35", "the surface after the step": "Pt76 -0.01 6.41 12.92; Pt86 -1.37 8.82 12.78; H138 -0.16 6.43 14.46"}}], "rates": {"about": "Rates are by transition-state theory, from each named method's energies on r²SCAN+rVV10's structures, with a value for each temperature. The spread is the range of the methods' logarithms. rev-vdW-DF2 and optB88-vdW are close kin, so their agreement shows little. Gases are ideal, with their translation, rigid rotation, symmetry number and spin. Calculated vibrations are r²SCAN+rVV10's harmonic ones, of the whole molecule and of the surface's light atoms that it engages. A small imaginary one counts as real, and any under 50 cm⁻¹ is raised to that. Every site is taken to cover 0.2 nm², to match the calculated one, to ignore its neighbours and to trap each molecule that strikes it while it's empty. Desorption follows from that by detailed balance. “At once” marks a constant over kT/h, about 10¹³ s⁻¹, where this theory fails and no spread is given. A reaction's rate is how fast an unreacted site is converted for good, if that were its only reaction. A layer's group that leaves as a molecule counts as lost only once it's in the gas. Tunnelling, other conformers and a weakly bound molecule's free gliding are left out, so the spread isn't the whole error. These are single steps on an ideal face, and not rates of growth.", "celsius": [150, 250, 350, 450], "reactions": [{"equation": "C₂H₅O* → C₂H₄O + H*", "vibrations": "calculated", "over_its_transition_state": {"log10_prefactor_per_second_at_250_C": 13.5, "arrhenius_activation_energy_eV_at_250_C": {"r²SCAN+rVV10": 0.89, "rev-vdW-DF2": 0.8, "optB88-vdW": 0.81}, "log10_rate_constant_per_second": {"r²SCAN+rVV10": [2.9, 4.9, 6.3, 7.3], "rev-vdW-DF2": [4.0, 5.8, 7.0, 7.9], "optB88-vdW": [3.8, 5.7, 6.9, 7.8], "spread": [1.1, 0.9, 0.7, 0.6]}}, "log10_reverse_rate_constant_per_second": {"r²SCAN+rVV10": [4.3, 6.2, 7.5, 8.4], "rev-vdW-DF2": [6.4, 7.8, 8.8, 9.6], "optB88-vdW": [7.0, 8.3, 9.2, 9.9], "spread": [2.7, 2.1, 1.7, 1.5]}, "desorption_of_its_by_product": {"log10_prefactor_per_second_at_250_C": 18.0, "arrhenius_activation_energy_eV_at_250_C": {"r²SCAN+rVV10": 1.25, "rev-vdW-DF2": 1.0, "optB88-vdW": 1.03}, "log10_rate_constant_per_second": {"r²SCAN+rVV10": [3.1, 6.0, 7.9, 9.3], "rev-vdW-DF2": [6.1, 8.4, 9.9, 11.0], "optB88-vdW": [5.7, 8.1, 9.7, 10.8], "spread": [3.0, 2.4, 2.0, 1.7]}}, "log10_rate_per_site_per_second": {"r²SCAN+rVV10": [1.6, 4.5, 6.2, 7.3], "rev-vdW-DF2": [3.5, 5.7, 7.0, 7.9], "optB88-vdW": [2.6, 5.2, 6.8, 7.8], "spread": [1.9, 1.2, 0.8, 0.6]}}]}, "notes_on_the_results": {"doubts": ["The layer is crowded, in that its weakest molecule gains up to 0.3 eV less than a lone one in r²SCAN+rVV10. Any one molecule's loss can relieve that, so a fast loss may only thin the layer."]}, "run_times": ["r²SCAN+rVV10 relaxation, with the learned potential PET-MAD choosing the steps, 2 runs (149 to 156 atoms): 383 to 610 s each on 16 vCPUs (AMD EPYC, Intel Xeon).", "r²SCAN+rVV10 single point, with a search for lower electronic states, 4 runs (149 to 156 atoms): 1,962 to 3,399 s each on 16 vCPUs (AMD EPYC, Intel Xeon).", "search for the step's paths with the learned potential PET-MAD and D3(BJ) (156 atoms): 3,749 s on 32 vCPUs (Intel Xeon).", "r²SCAN+rVV10 search for saddles and their ends in the DFT code, with the learned potential PET-MAD choosing the steps (156 atoms): 4,926 s on 16 vCPUs (AMD EPYC).", "a run of the DFT code that needed more memory (156 atoms): 1,469 s on 16 vCPUs (Intel Xeon).", "r²SCAN+rVV10 single point, with a search for lower electronic states (156 atoms): 2,380 s on 32 vCPUs (Intel Xeon).", "r²SCAN+rVV10 relaxation of a molecule in the DFT code, with the learned potential PET-MAD choosing the steps (7 atoms): 48 s on 8 vCPUs (Intel Xeon).", "r²SCAN+rVV10 single point of a molecule in the DFT code, with a search for lower electronic states (7 atoms): 31 s on 8 vCPUs (AMD EPYC).", "rev-vdW-DF2 single point of a molecule in the DFT code, with a search for lower electronic states (7 atoms): 30 s on 8 vCPUs (Intel Xeon).", "optB88-vdW single point of a molecule in the DFT code, with a search for lower electronic states (7 atoms): 18 s on 8 vCPUs (AMD EPYC).", "RPBE single point of a molecule in the DFT code, with a search for lower electronic states (7 atoms): 18 s on 8 vCPUs (Intel Xeon).", "rev-vdW-DF2 single point, with a search for lower electronic states (156 atoms): 1,014 s on 16 vCPUs (AMD EPYC).", "optB88-vdW single point, with a search for lower electronic states (156 atoms): 1,092 s on 16 vCPUs (Intel Xeon).", "RPBE single point, with a search for lower electronic states (156 atoms): 1,270 s on 16 vCPUs (AMD EPYC).", "rev-vdW-DF2 single points on 3 structures in the DFT code, with a search for lower electronic states (156 atoms): 3,361 s on 16 vCPUs (AMD EPYC).", "optB88-vdW single points on 3 structures in the DFT code, with a search for lower electronic states (156 atoms): 2,713 s on 16 vCPUs (AMD EPYC).", "RPBE single points on 3 structures in the DFT code, with a search for lower electronic states (156 atoms): 3,048 s on 16 vCPUs (AMD EPYC).", "r²SCAN+rVV10 force constants by finite differences in the DFT code, 5 runs (149 to 156 atoms): 1,184 to 4,920 s each on 16 vCPUs (AMD EPYC, Intel Xeon).", "r²SCAN+rVV10 force constants by finite differences in the DFT code (7 atoms): 448 s on 8 vCPUs (Intel Xeon)."]}